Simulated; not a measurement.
{"material": "amorphous Si₆₉B₃₁ oxynitride with 34% N", "family": "silicate glasses and oxynitrides", "design": {"base": "Si", "second": "B", "second_percent": 31, "third": null, "third_percent": 0, "fourth": null, "fourth_percent": 0, "nitrogen": 34}, "nominal_atomic_percent": {"B": 12.03, "N": 20.81, "O": 40.39, "Si": 26.78}, "method": "One cell of this glass, which learned potentials quenched from the melt and DFT then relaxed. One cell's values scatter about the glass's. Springs kept the hot anions from pairing. So fast a quench leaves more disorder than a real glass has, and the composition may really crystallise or unmix. VASP then calculated the cells in r²SCAN+rVV10 at one k-point, without spin. A cell counts as relaxed if no force is over 0.15 eV/Å. A learned potential proposes how the ions follow a strain or a field, and directions in which it slides are pinned. That can leave one cell's modulus a fifth too high. The moduli are Voigt's averages, an upper bound. Neighbours are counted within 1.32 times the cation's usual distance to its three nearest anions, and their means are over the cations. The mean bond length averages each kind of bond's median. The formation energy is from the elements' crystals and molecules, whose runs had their own cutoff and k-meshes, with no correction. The electrons' responses are plain r²SCAN's. The spectrum is of independent electrons on a finer mesh, with the empty bands raised by HSE06's shift. Tauc's line is fitted where α is 30,000 to 200,000 per cm, and no gap is given where it ends well below the cells' lowest transitions. The index is at 633 nm, from ε∞ in a finite field, with that spectrum's dispersion.", "check_against_measurements": {"summary": "Against measurements on dense films and bulk glasses of oxides and oxynitrides, this method's mean error, and its root-mean-square error in a change, were: density 1% low and 5% (45 cases); Young's modulus 18% low and 21% (29 cases); index 1% high and 3% (34 cases); dielectric constant κ 3% low and 37% (76 cases); Tauc gap 13% low and 23% (31 cases, and 1 with no value). Over amorphous materials of all sorts, they were 1% high and 2% for 50 bond lengths, and 1% high and 13% for 53 coordination numbers. No formation energy or thermal conductivity was compared.", "properties": {"density": {"bar": "met", "least_change_taken_as_resolved": "12%"}, "Young's modulus": {"bar": "missed, with an error in a change of 21% (23% among films), against a bar of 11% and 64% for predicting no change", "least_change_taken_as_resolved": "26%"}, "refractive index": {"bar": "missed, with an error in a change of 4.1% among films, against a bar of 3.5% and 19% for predicting no change", "least_change_taken_as_resolved": "7%"}, "dielectric constant κ": {"bar": "missed, with an error in a change of 37% (45% among films), against a bar of 15% and 90% for predicting no change", "least_change_taken_as_resolved": "57%"}, "Tauc gap": {"bar": "missed, with an error in a change of 23%, against a bar of 9% and 39% for predicting no change", "least_change_taken_as_resolved": "26%"}, "mean bond length": {"bar": "missed, with an error in a change of 2.7% among films, against a bar of 2% and 22% for predicting no change", "least_change_taken_as_resolved": "4%"}, "mean coordination number": {"bar": "missed, with an error in a change of 13% (15% among films), against a bar of 10% and 69% for predicting no change", "least_change_taken_as_resolved": "17%"}}}, "caution": "Some of these results are doubtful; see the notes after them.", "atoms_in_the_cell": {"B": 12, "N": 20, "O": 40, "Si": 26}, "density_g_per_cm3": 2.294, "youngs_modulus_gpa": 86.292, "mean_coordination": 3.632, "mean_bond_length_angstrom": 1.606, "formation_energy_ev_per_atom": -2.128, "static_dielectric_constant": 4.462, "refractive_index": 1.608, "tauc_gap_ev": 6.273, "bulk_modulus_gpa": 54.199, "shear_modulus_gpa": 34.946, "electronic_dielectric_constant": 2.542, "hse06_gap_between_levels_at_gamma_ev": 5.641, "failures": [], "structure_from_the_learned_potential": {"cubic_cell_side_angstrom": 10.914, "positions_angstrom": {"B": [[5.585, 9.14, 6.019], [0.459, 9.224, 3.954], [3.096, 3.633, 2.645], [10.162, 2.911, 4.772], [0.457, 1.189, 7.422], [7.121, 10.463, 4.635], [3.673, 10.394, 10.505], [8.581, 9.584, 10.716], [5.551, 3.747, 1.74], [10.0, 5.486, 1.709], [5.764, 3.308, 5.276], [2.112, 0.043, 4.026]], "N": [[1.619, 5.434, 8.08], [8.901, 2.915, 5.545], [1.517, 0.322, 7.316], [10.032, 9.76, 3.85], [4.259, 0.841, 6.921], [6.499, 4.885, 1.907], [9.396, 4.176, 1.534], [9.044, 6.459, 1.216], [2.708, 2.809, 8.342], [8.173, 3.626, 8.162], [3.548, 10.821, 9.102], [4.21, 3.874, 2.111], [6.596, 1.823, 9.787], [1.585, 7.048, 9.934], [10.632, 4.308, 4.724], [8.038, 5.609, 6.184], [10.516, 2.114, 7.567], [5.74, 10.284, 5.106], [1.505, 9.879, 4.807], [8.696, 9.361, 1.251]], "O": [[6.208, 10.312, 8.5], [1.471, 0.46, 2.839], [7.46, 4.515, 10.483], [3.943, 2.293, 10.651], [5.751, 4.386, 4.443], [2.431, 7.289, 1.676], [1.778, 8.368, 7.344], [0.456, 2.414, 1.201], [4.736, 0.046, 0.321], [0.684, 7.987, 3.49], [8.291, 4.939, 3.737], [3.938, 4.898, 6.966], [8.904, 7.846, 5.291], [1.997, 5.87, 4.076], [2.033, 3.728, 5.795], [6.46, 8.104, 6.199], [8.084, 1.046, 7.656], [9.724, 0.738, 2.04], [3.303, 0.61, 4.342], [6.239, 5.768, 7.999], [2.816, 9.393, 0.09], [6.195, 3.479, 6.552], [6.011, 2.511, 1.277], [10.486, 9.534, 6.546], [0.263, 8.365, 0.832], [5.358, 2.099, 4.786], [0.363, 5.723, 2.112], [10.75, 1.95, 4.041], [8.246, 10.683, 10.037], [7.518, 10.652, 3.343], [9.057, 8.424, 10.1], [9.187, 2.483, 10.401], [4.557, 4.577, 9.46], [4.534, 9.146, 6.921], [8.073, 10.306, 5.616], [3.853, 7.022, 8.43], [1.952, 3.448, 3.253], [6.668, 6.823, 4.061], [2.317, 4.396, 10.601], [10.817, 4.525, 10.251]], "Si": [[5.366, 1.595, 0.082], [3.393, 3.503, 9.804], [6.713, 5.29, 3.531], [7.484, 7.104, 5.461], [7.814, 3.114, 9.751], [7.142, 4.633, 7.265], [1.204, 9.687, 6.518], [1.819, 8.095, 0.364], [1.383, 4.414, 4.482], [8.917, 2.391, 7.203], [4.716, 10.421, 7.912], [8.969, 10.338, 2.606], [9.577, 7.988, 0.699], [4.663, 5.627, 8.228], [7.305, 0.492, 8.952], [2.941, 1.12, 7.976], [8.987, 4.62, 5.147], [9.372, 9.393, 5.378], [2.213, 7.107, 8.314], [4.64, 0.727, 5.271], [1.241, 5.318, 9.793], [10.272, 3.32, 0.365], [1.42, 6.739, 2.821], [0.19, 1.438, 2.513], [7.965, 5.03, 1.017], [2.496, 4.183, 7.26]]}}, "structure_relaxed_by_dft": {"cubic_cell_side_angstrom": 10.882, "positions_angstrom": {"B": [[5.56, 9.114, 5.997], [0.455, 9.192, 3.936], [3.086, 3.615, 2.611], [10.138, 2.881, 4.748], [0.449, 1.184, 7.387], [7.087, 10.448, 4.612], [3.664, 10.362, 10.487], [8.55, 9.539, 10.677], [5.521, 3.756, 1.726], [9.991, 5.449, 1.716], [5.739, 3.318, 5.262], [2.106, 0.034, 4.003]], "N": [[1.609, 5.426, 8.059], [8.878, 2.895, 5.522], [1.518, 0.33, 7.286], [10.005, 9.751, 3.831], [4.249, 0.844, 6.899], [6.475, 4.89, 1.895], [9.383, 4.145, 1.528], [9.028, 6.43, 1.242], [2.695, 2.812, 8.334], [8.162, 3.615, 8.141], [3.54, 10.796, 9.086], [4.176, 3.918, 2.049], [6.567, 1.812, 9.756], [1.574, 7.029, 9.921], [10.608, 4.287, 4.698], [8.03, 5.601, 6.168], [10.498, 2.13, 7.543], [5.713, 10.258, 5.087], [1.504, 9.845, 4.783], [8.66, 9.326, 1.246]], "O": [[6.185, 10.26, 8.455], [1.463, 0.422, 2.802], [7.446, 4.492, 10.461], [3.922, 2.275, 10.635], [5.708, 4.402, 4.432], [2.44, 7.276, 1.692], [1.778, 8.349, 7.328], [0.479, 2.386, 1.166], [4.736, 0.034, 0.334], [0.659, 7.936, 3.506], [8.252, 4.91, 3.72], [3.928, 4.903, 6.954], [8.887, 7.836, 5.268], [2.017, 5.843, 4.08], [2.037, 3.701, 5.78], [6.44, 8.085, 6.187], [8.071, 1.038, 7.641], [9.691, 0.741, 2.002], [3.28, 0.636, 4.322], [6.233, 5.769, 7.993], [2.799, 9.372, 0.102], [6.18, 3.491, 6.537], [5.988, 2.501, 1.3], [10.459, 9.528, 6.532], [0.263, 8.349, 0.858], [5.354, 2.104, 4.766], [0.392, 5.689, 2.102], [10.727, 1.927, 4.008], [8.208, 10.63, 9.998], [7.488, 10.654, 3.322], [9.038, 8.369, 10.072], [9.158, 2.446, 10.368], [4.558, 4.556, 9.448], [4.49, 9.112, 6.882], [8.046, 10.293, 5.592], [3.843, 7.011, 8.444], [1.956, 3.41, 3.245], [6.663, 6.829, 4.04], [2.3, 4.394, 10.586], [10.772, 4.491, 10.201]], "Si": [[5.352, 1.587, 0.098], [3.38, 3.498, 9.799], [6.677, 5.294, 3.515], [7.47, 7.094, 5.452], [7.79, 3.092, 9.722], [7.135, 4.634, 7.26], [1.212, 9.668, 6.497], [1.817, 8.074, 0.382], [1.389, 4.386, 4.466], [8.896, 2.379, 7.175], [4.688, 10.38, 7.883], [8.933, 10.317, 2.59], [9.548, 7.957, 0.714], [4.657, 5.622, 8.226], [7.272, 0.477, 8.919], [2.94, 1.128, 7.96], [8.963, 4.6, 5.125], [9.347, 9.385, 5.362], [2.202, 7.094, 8.303], [4.621, 0.736, 5.244], [1.221, 5.306, 9.767], [10.242, 3.287, 0.356], [1.429, 6.713, 2.829], [0.2, 1.417, 2.482], [7.952, 5.011, 1.026], [2.489, 4.175, 7.244]]}}, "notes_on_the_results": {"known_limit": "Over the 6 cells of amorphous Si₆₉B₃₁ oxynitride with 34% N, 13 of the 72 B atoms have only two neighbours. The learned potential's fast quench often leaves such atoms, so boron's coordination here, and the properties that depend on it, needn't be a real glass's."}, "run_times": ["melt and quench on the learned potential PET-MAD-S 1.6 (with VASP's single points, to correct its pressure), 6 runs (98 to 103 atoms): 4,630 to 6,402 s each on 4 vCPUs (AMD EPYC).", "r²SCAN+rVV10 relaxation in VASP, 6 runs (98 to 103 atoms): 289 to 630 s each on 16 vCPUs (AMD EPYC, Intel Xeon).", "r²SCAN response to a field in VASP, 4 runs (98 to 103 atoms): 534 to 1,646 s each on 16 vCPUs (AMD EPYC, Intel Xeon).", "r²SCAN+rVV10 force constants in VASP, 4 runs (98 to 103 atoms): 433 to 680 s each on 16 vCPUs (AMD EPYC, Intel Xeon).", "r²SCAN+rVV10 elastic constants in VASP, 6 runs (98 to 103 atoms): 564 to 1,562 s each on 16 vCPUs (AMD EPYC).", "HSE06 levels in VASP, 4 runs (98 to 103 atoms): 102 to 145 s each on 16 vCPUs (AMD EPYC, Intel Xeon).", "r²SCAN optical spectrum in VASP, 4 runs (98 to 103 atoms): 369 to 843 s each on 16 vCPUs (AMD EPYC, Intel Xeon).", "r²SCAN response to a field in VASP (again, by damped steps, as the Born charges had missed their sum rule), 2 runs (98 to 103 atoms): 918 to 2,119 s each on 16 vCPUs (AMD EPYC, Intel Xeon)."]}